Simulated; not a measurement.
{"formula": "Na6Mg2(CO3)4(SO4)", "space_group": "Fd-3", "property": "band gap under pressure", "method": {"name": "r²SCAN, from cells of slightly less and more volume with the shape and atoms relaxed, at 0 K", "program": "dft", "known_error": "In our tests of r²SCAN on nine mostly stiff crystals without moments, the gap's dE/d ln V was on average 1.0 eV from the measured one and its dE/dP 7 meV per GPa, though a soft crystal's error per GPa can be many times that."}, "notes": ["The remaining notes are on the crystal's structure and ground state.", "The gap in r²SCAN is typically 20 to 30% too narrow, by our tests."], "caution": "The crystal's structure or ground state is in some doubt; see the notes after the results.", "structure": {"origin_choice": 2, "cell": {"a": 13.843}, "sites": [["Na", "48f", 0.4074, 0.125, 0.125], ["Mg", "16c", 0, 0, 0], ["C", "32e", 0.218, 0.218, 0.218], ["S", "8b", 0.625, 0.625, 0.625], ["O", "32e", 0.437, 0.437, 0.437], ["O", "96g", 0.0172, 0.1031, 0.2759]], "relaxed_in": "r²SCAN", "starting_structure": "a measured one from the Crystallography Open Database"}, "values": {"gap_slope_with_pressure_meV_per_GPa": 54.8, "gap_slope_with_log_volume_eV": -3.48, "least_direct_gap_slope_with_log_volume_eV": -3.48, "hydrostatic_bulk_modulus_GPa": 63.4}, "ground_state": {"method": "r²SCAN", "program": "dft", "energy_above_hull_meV_per_atom": 0, "band_gap_eV": 5.29, "magnetic_order": "none"}, "notes_on_the_results": {"notes": ["With 2% less and more volume (steps of 0.02 in ln V), and the shape and atoms relaxed, the pressure changes by +1.33 and −1.21 GPa, which is a bulk modulus of 63.4 GPa.", "The r²SCAN gap changes by +68 meV when squeezed and by −71 meV when stretched, so dE/d ln V is −3.48 eV and dE/dP is 54.8 meV per GPa.", "The gap stays direct, so the least direct gap has nearly the same slope.", "The remaining notes are on the crystal's structure and ground state.", "Learned potentials relaxed some other structures of this formula and put them higher, and DFT didn't calculate them, so one may still be lower."]}, "run_times": {"this_property": ["r²SCAN relaxation in a fixed cell, 3 runs (58 atoms, 4×4×4 k-mesh): from 15 s (1 step) to 37 s (5 steps) on 16 vCPUs (AMD EPYC), summing to 84 s.", "r²SCAN single point with band energies, 3 runs (58 atoms, 16 k-points, bands at 13 k-points): 12 s each on 16 vCPUs (AMD EPYC), summing to 36 s.", "Together these used 32 vCPU-minutes."]}}